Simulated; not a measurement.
{"formula": "CaZrNi2As2", "space_group": "P6_3/mmc", "property": "orbital make-up of the electronic states", "method": {"name": "r²SCAN, with Löwdin's projections of the states", "program": "our DFT code", "known_error": "In our tests on 61 crystals, our DFT code and VASP agreed within 0.05 eV on a centre and 1 point on a share nine times in ten, but another choice of orbitals often changes a share by 10 to 60% of itself, and typically moves a centre by 0.1 eV, or by 0.3 for an early metal's d and 0.7 for a metal's p."}, "notes": ["Our DFT code projects the states on free atoms' orbitals, made orthogonal by Löwdin's method, and our own script averages over energy, so counts and shares are approximate.", "A shell's centre is the mean energy of the middle 80% of its filled states, over all its element's atoms, and its marks are the means around their 10% and 90% points. Its count includes its share of the bonds, so a formally empty shell has one too.", "Energies are from the Fermi level, and states are counted down to −12 eV, or −17 for Zr 4d, As 4s and As 4p. A shell may have gaps between its marks, so its centre is a mean and needn't be a level. Weight in a distant band can pull a mark far out, and the centre too.", "Densities of states are of both spins, and are converged to about 5%, except beside narrow peaks and in dips. Those at the Fermi level are averaged over about 0.1 eV, so beside a steep edge they take in its tail.", "The rest of the states lies in shells that aren't named, such as most elements' outer s, or in no orbital, as between the atoms. Most metals' empty p shells aren't projected on, so their neighbours' counts and shares take in part of that weight.", "The empty d shell of Ca is projected on for the shares, and not for the counts.", "The d shell of Ca is wide enough to take in part of the neighbours' states, so its weight at the Fermi level can be too high."], "structure": {"cell": {"a": 3.962, "c": 15.479}, "sites": [["Ca", "2b", 0, 0, 0.25], ["Zr", "2a", 0, 0, 0], ["Ni", "4f", "1/3", "2/3", 0.1067], ["As", "4f", "1/3", "2/3", 0.6164]], "relaxed_in": "r²SCAN", "starting_structure": "a calculated one, made by putting other elements into a structure from the Materials Project or the Crystallography Open Database and relaxing it with the learned potential PET-OMat"}, "values": {"filled_shells": {"Zr 4d": {"electrons_per_atom": 3.1, "centre_eV": -2.77, "lower_mark_eV": null, "upper_mark_eV": -0.4}, "Ni 3d": {"electrons_per_atom": 9.0, "centre_eV": -1.9, "lower_mark_eV": -3.7, "upper_mark_eV": -0.8}, "As 4s": {"electrons_per_atom": 1.6, "centre_eV": -11.8, "lower_mark_eV": -12.3, "upper_mark_eV": -9.1}, "As 4p": {"electrons_per_atom": 4.2, "centre_eV": -3.85, "lower_mark_eV": -5.7, "upper_mark_eV": -0.9}}, "states_at_the_fermi_level_per_eV_per_atom": 0.36, "mean_states_per_eV_per_atom_in_ranges_from_the_fermi_level": {"−1.5 to 0 eV": 0.84, "−0.3 to 0 eV": 0.42, "0 to 0.3 eV": 0.35, "0 to 1.5 eV": 0.39}, "shares_at_the_fermi_level_percent": {"Zr 4d": 33, "Ni 3d": 31, "As 4p": 13, "Ca 3d": 10, "the rest": 12}, "states_at_the_fermi_level_per_eV_per_atom_of_its_element": {"Ca 3d": 0.22, "Zr 4d": 0.71, "Ni 3d": 0.33, "As 4s": 0.005, "As 4p": 0.14}}, "ground_state": {"method": "r²SCAN", "program": "our DFT code", "energy_above_hull_meV_per_atom": 0, "magnetic_order": "none"}, "notes_on_the_results": {"notes": ["Part of Zr 4d lies far down, among the s bands, which pull its lower mark down to −7.2 eV, so that isn't given as a value.", "Within 1.5 eV of the Fermi level the density of states, per eV and atom and averaged over about 0.1 eV, is highest (1.65) at the lower end of that range. Within 1.5 eV of the Fermi level it is lowest (0.25) at +0.60 eV."]}, "run_times": {"this_property": ["Our DFT code, r²SCAN single point with density of states, 2 runs (12 atoms, 300 k-points, 1,805-point k-mesh for the density of states): 20 s each on 16 vCPUs (AMD EPYC).", "Of these, the runs added for the analysis of the shells (methods run: r²SCAN) used 5.3 vCPU-minutes.", "Of these, the runs added for the analysis of the Fermi level (methods run: r²SCAN) used 5.3 vCPU-minutes.", "A calculation may also rest on runs that weren't added for it."]}}